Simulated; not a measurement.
{"formula": "FrMnMo2O8", "space_group": "C2/m", "property": "effective masses", "method": {"name": "r²SCAN+U without spin–orbit coupling or phonons, as the bare bands' conductivity masses, averaged over each edge's carriers at 300 K", "program": "The DFT code and BoltzTraP2 26.3.1"}, "notes": ["A carrier's mass is the harmonic mean over directions.", "The distance to the next band is the least at one k-point, among the states within 0.1 eV of the edge.", "The masses are averaged over magnetic domains.", "The moments are held in their order, which a real crystal may have lost at 300 K. Another order, even of nearly the same energy, can halve or double a heavy mass.", "Values are capped at 50 mₑ. A heavier mass is only rough, and the interpolation's noise can make it far too light.", "These masses can depend strongly on the U, and with the same U two codes differed by a quarter in one of our tests. Real carriers in such a crystal may hop as small polarons, which are left out.", "The remaining notes are on the crystal's structure and ground state.", "Nearly all the compounds of Fr from which the hull is built are copies of like elements' compounds, so a missing competing phase is likelier than usual.", "In our tests on oxides, the gap in r²SCAN with a U missed measured ones by 0.5 eV on average, and was about as often too wide as too narrow.", "r²SCAN+U can choose the wrong magnetic order, or give one to a crystal that really has none."], "caution": "Some of these results are doubtful; see the notes after them.", "values": {"electron_mass_mₑ": 28, "electron_masses_by_direction_mₑ": {"along b": 18, "at 6° from a": 32, "at 6° from the normal to the ab plane": "over 50"}, "electron_density_of_states_mass_mₑ": 11, "effective_density_of_conduction_states_at_300_K_per_cm3": 9.6e+20, "distance_to_the_next_conduction_band_of_its_spin_eV": 1.42, "hole_mass_mₑ": 17, "hole_masses_by_direction_mₑ": {"at 4° from the normal to the bc plane": 8.9, "along b": 26, "at 4° from c": 44}, "hole_density_of_states_mass_mₑ": 8.5, "effective_density_of_valence_states_at_300_K_per_cm3": 6.2e+20, "distance_to_the_next_valence_band_of_its_spin_eV": 0.94}, "structure": {"cell": {"a": 9.719, "b": 5.662, "c": 8.607, "beta": 91}, "sites": [["Fr", "2a", 0, 0, 0], ["Mn", "2c", 0, 0, 0.5], ["Mo", "4i", 0.3639, 0, 0.686], ["O", "4i", 0.2161, 0, 0.5698], ["O", "4i", 0.3212, 0, 0.88], ["O", "8j", 0.0343, 0.2388, 0.3471]], "relaxed_in": "r²SCAN+U (U = 1.7 eV on Mn and 2.7 eV on Mo)", "starting_structure": "a guess, made by putting other elements into another crystal's structure, with its cell estimated from like compounds, by learned potentials and a fit to DFT's volumes"}, "ground_state": {"method": "r²SCAN+U", "program": "dft", "energy_above_hull_meV_per_atom": 3, "magnetic_order": "antiferromagnetic"}, "notes_on_the_results": {"notes": ["Electrons: 17.7 mₑ along b, 32.3 at 6° from a and 56 at 6° from the normal to the ab plane, with a harmonic mean of 28.4. Their density-of-states mass, with all bands and valleys, is 11.4 mₑ. At the edge's own wavevector, the next band of its spin lies 1.44 eV higher. Among the states within 0.1 eV of the edge, that vertical distance falls to about 1.42 eV.", "The gap of these bands, 1.74 eV, is well under HSE06's, 3.16, but HSE06 can overstate the gaps of such compounds, so either may be the nearer.", "The magnetic cell is twice as large as the crystal's primitive cell. That folds the bands, so the next band can be the same one, brought from another wavevector."], "on_the_method": {"known_error": "We have no test on magnets or on bands as narrow as its electrons' and holes', whose masses depend strongly on the functional and the U, and whose real carriers often hop as small polarons."}}, "run_times": {"this_property": ["r²SCAN+U single point with band energies, 4 runs (24 atoms, 96 k-points, spin-polarised): from 81 s (bands at 61 k-points) to 5.4 min (bands at 320 k-points) on 16 vCPUs (Intel Xeon), summing to 14 min.", "BoltzTraP2, band interpolation and Boltzmann transport (24 atoms, 4 bands, 150 irreducible k-points): 4 s on 4 vCPUs (Intel Xeon).", "Together these used 3.7 vCPU-hours."]}}